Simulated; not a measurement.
{"formula": "BaCa(CO3)2", "space_group": "P321", "property": "surface energy and band edges", "of": {"face": "(1 0 -1 0)", "termination": "O, with O at 0.09 Å and Ca at 0.94 Å beneath it as cut"}, "method": {"name": "r²SCAN on a slab, with HSE06 for the band edges that are marked so", "program": "dft", "known_error": "In our tests on ten faces, ionisation energies were on average 0.4 eV off in HSE06 and 0.8 in r²SCAN, and up to 1.1 and 1.7 too low (MgO), and seven faces' affinities 0.3 and 0.4 eV off on average, and up to 0.9 and 1.2; the surface energy is untested."}, "notes": ["The band edges are the crystal's own, and leave out the face's states in the gap.", "The cut breaks 11.3 Ba–O (2.79 to 2.85 Å) and 11.3 Ca–O (2.46 to 2.58 Å) bonds per nm², for the two new faces together.", "The slab is bare and stoichiometric. A learned potential (PET-OMat) chose its cut and starting positions, from which r²SCAN relaxed it, with its middle held. A reconstruction may have been missed.", "The remaining notes are on the crystal's structure and ground state.", "The gap in r²SCAN is typically 20 to 30% too narrow, by our tests."], "structure": {"cell": {"a": 8.69, "c": 6.125}, "sites": [["Ba", "3e", 0.3122, 0, 0], ["Ca", "3f", 0.6387, 0, 0.5], ["C", "2c", 0, 0, 0.2656], ["C", "2d", "1/3", "2/3", 0.1833], ["C", "2d", "1/3", "2/3", 0.6439], ["O", "6g", 0.0051, 0.8547, 0.2593], ["O", "6g", 0.1791, 0.6539, 0.1807], ["O", "6g", 0.1902, 0.5139, 0.6401]], "relaxed_in": "r²SCAN", "starting_structure": "a measured one from the Crystallography Open Database", "slab": {"atoms": 90, "thickness_A": 22.6, "surface_cell": {"a": 6.13, "b": 8.69, "gamma": 90.0}}}, "values": {"surface_energy_J_per_m2": 0.85, "ionisation_energy_eV": 6.55, "electron_affinity_eV": 1.77, "ionisation_energy_hse06_eV": 7.46, "electron_affinity_hse06_eV": 1.37, "gap_at_face_eV": 4.32, "filled_surface_states_above_valence_top_eV": 0.47, "tensile_surface_stress_averaged_over_directions_N_per_m": -0.7, "outer_atoms_move_out_from_slab_middle_A": {"O": -0.21}}, "ground_state": {"method": "r²SCAN", "program": "dft", "energy_above_hull_meV_per_atom": 0, "magnetic_order": "none"}, "run_times": {"this_property": ["The learned potential PET-OMat, first guess at the structure, which DFT may not use (30 atoms): 9 s on 4 vCPUs (Intel Xeon).", "The learned potential PET-OMat, screening and relaxations of candidate slabs, 4 runs: from 5.7 min (at most 200 atoms, 1 face) to 21 min (at most 128 atoms, 12 faces) on 16 vCPUs (AMD EPYC), summing to 43 min.", "r²SCAN single point, 15 runs: from 20 s (60 atoms, 24 k-points) to 2.4 min (210 atoms, 4 k-points, cell with vacuum) on 16 vCPUs (AMD EPYC), summing to 17 min.", "r²SCAN single point, 4 runs: from 23 s (30 atoms, 36 k-points) to 48 s (30 atoms, 48 k-points) on 4 vCPUs (AMD EPYC), summing to 2.5 min.", "r²SCAN relaxation in a fixed cell, 6 runs (cell with vacuum): from 30 s (60 atoms, 6 k-points, 7 steps) to 4.5 min (210 atoms, 4 k-points, 7 steps) on 16 vCPUs (AMD EPYC), summing to 13 min.", "r²SCAN single point with band energies, 3 runs (cell with vacuum): from 88 s (90 atoms, 12 k-points, bands at 16 k-points) to 8.6 min (210 atoms, 4 k-points, bands at 14 k-points) on 16 vCPUs (AMD EPYC), summing to 17 min.", "r²SCAN single point with band energies, 2 runs (30 atoms, bands at 1 k-point): 17 s (18 k-points) and 23 s (36 k-points) on 4 vCPUs (AMD EPYC).", "HSE06 single point (30 atoms, 18 k-points): 16 s on 16 vCPUs (AMD EPYC).", "HSE06 single point, 3 runs (cell with vacuum): from 43 s (60 atoms, 4 k-points) to 3.6 min (150 atoms, 2 k-points) on 16 vCPUs (AMD EPYC), summing to 6.7 min.", "Together these used 26 vCPU-hours.", "These runs were for 5 cuts of its faces together."]}}